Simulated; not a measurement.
{"molecule": "NbO(OMe)", "what": "The cross section and rate for the ionisation of methoxooxoniobium by electrons, with its polarisability, in the gas", "formula": "CH3NbO2", "ligands": {"OMe": "methoxo"}, "about": "Each species is calculated as one molecule in vacuum, in its lowest form found. Molecules are chosen to fill series, and some have never been made.", "series": ["The ions of MO(OMe), in the gas", "The ions of Nb(O)X, in the gas", "The ions of NbO(OMe)ₙ, in the gas"], "method": {"structure": "The lowest form found of the neutral, a triplet, from starts that the learned potential OrbMol-v2 proposed. It was relaxed in ωB97X-D3(BJ), in PySCF.", "cross_section": "The binary-encounter-Bethe (BEB) model of Kim and Rudd (Phys. Rev. A 50, 3954), a formula with no fitted constant, on the binding and kinetic energies of Hartree–Fock orbitals from PySCF 2.15.1. Those are in def2-TZVP. The level with the largest share (93%) of the orbital that ωB97X-D3(BJ)'s ion lacks is moved to ωB97M-V's vertical ionisation energy, as is any that lies above that, and the others keep Hartree–Fock's energies, which are often too deep. The rates depend strongly on those levels, so they're rougher than the peak. It's the total over all the ions that a collision gives, but leaves out excitation followed by autoionisation. Orbitals of like energies are listed together. Atoms beyond Ne have that basis uncontracted, and SBKJC core potentials, after Huo and Kim (Chem. Phys. Lett. 319, 576). Ionisation from those cores is left out.", "on_G₀W₀'s_levels": "The same sum, on ωB97X-D3(BJ)'s orbitals in that basis, with their binding energies from PySCF's G₀W₀ (density-fitted, by analytic continuation), and with no level moved. Each estimates a band of the photoelectron spectrum, without spin–orbit coupling, though beyond about 20 eV a real band often breaks up into satellites. Levels that DFT puts deeper than 40 eV only keep DFT's energies, and are marked so. A level's make-up is Löwdin's, in the free atoms' orbitals. Each spin has levels of its own, which only roughly stand for the ion's multiplets.", "dipole_and_polarisability": "ωB97M-V without its VV10 term, in PySCF, with all electrons in x2c-TZVPPall and diffuse functions. The polarisability is the electronic part alone, from the dipole in small static fields."}, "checks_against_measurements": ["On 1 measured peak cross section of a transition metal's compound, BEB on Hartree–Fock's levels is off by 0.30 Å² (2.0%), but that is too few to judge. BEB on G₀W₀'s levels is off by 9.7%.", "The rates, and the cross sections away from the peak, aren't checked.", "On 23 measured first photoelectron bands of transition metals' compounds (mostly closed shells), G₀W₀ is off by a mean of 0.25 eV (2.6%) and at most 0.7 eV, which passes the limit of 5% that was set beforehand. Their deeper levels aren't checked.", "On 16 measured polarisabilities (of hydrides, halides, three metallocenes and OsO4), ωB97M-V is off by a mean of 0.31 Å³ (3.6%), which passes the limit of 6% that was set beforehand, as do its trends. It had no case like this one, so this counts as unchecked."], "vertical_ionisation_energy_eV": {"ωB97M-V": 7.19, "PBE0-D3(BJ)": 7.23, "r²SCAN-D4": 7.17, "B2GP-PLYP-D3(BJ)": 7.04, "CCSD(T)": 7.1}, "Hartree–Fock_orbitals_[binding_eV,kinetic_eV,electrons]": [[8.0, 23.0, 1], [9.6, 49.0, 1, "moved to the ionisation energy"], [12.3, 53.3, 3], [12.7, 50.5, 2], [12.9, 48.0, 1], [13.4, 56.0, 2], [13.9, 60.1, 2], [16.9, 41.8, 2], [17.0, 34.8, 2], [17.3, 45.9, 2], [24.9, 43.9, 2], [31.4, 81.0, 1], [32.2, 82.8, 1], [35.8, 71.5, 2], [45.3, 46.3, 2], [48.0, 45.3, 3], [48.8, 45.0, 1], [75.3, 30.9, 1], [77.3, 30.7, 1], [306.9, 436.0, 2], [559.0, 794.5, 4]], "BEB_cross_section_Å²": {"8 eV": 0.0906, "10 eV": 0.592, "12 eV": 1.04, "15 eV": 2.12, "20 eV": 4.21, "30 eV": 7.22, "50 eV": 9.75, "70 eV": 10.5, "100 eV": 10.4, "200 eV": 8.55, "500 eV": 5.18, "1000 eV": 3.18}, "its_peak": {"eV": 80, "Å²": 10.5}, "BEB_rate_coefficient_for_Maxwellian_electrons_m³_per_s": {"kT = 2 eV": {"value": 6.4e-16, "with_the_methods'_highest_and_lowest_ionisation_energies": [6.3e-16, 6.7e-16]}, "kT = 3 eV": {"value": 3.5e-15, "with_the_methods'_highest_and_lowest_ionisation_energies": [3.5e-15, 3.6e-15]}, "kT = 5 eV": {"value": 1.7e-14, "with_the_methods'_highest_and_lowest_ionisation_energies": [1.7e-14, 1.8e-14]}, "kT = 10 eV": {"value": 7.7e-14, "with_the_methods'_highest_and_lowest_ionisation_energies": [7.7e-14, 7.8e-14]}}, "on_G₀W₀'s_levels": {"G₀W₀_levels_[binding_eV,kinetic_eV,electrons,make-up]": [[7.3, 25.8, 1, "47% Nb 5s, 40% Nb 4d"], [7.5, 46.8, 1, "75% Nb 4d"], [10.9, 57.0, 3, "71% O 2p"], [11.3, 51.2, 1, "58% O 2p"], [11.8, 55.6, 3, "76% O 2p"], [12.0, 52.8, 1, "68% O 2p, 27% Nb 4d"], [12.2, 60.3, 2, "62% O 2p, 20% Nb 4d"], [15.6, 38.4, 2, "40% C 2p, 33% O 2p"], [15.7, 33.4, 2, "48% C 2p, 24% O 2p"], [15.8, 49.3, 2, "48% O 2p, 27% C 2p"], [22.2, 46.1, 2, "36% C 2s, 31% H 1s"], [26.5, 83.9, 2, "80% O 2s"], [30.4, 71.7, 2, "64% O 2s"], [40.8, 45.8, 2, "98% Nb 4p", "DFT's"], [42.4, 45.0, 4, "94% Nb 4p", "DFT's"], [66.9, 31.0, 2, "97% Nb 4s", "DFT's"], [280.8, 435.6, 2, "99% C 1s", "DFT's"], [522.7, 793.8, 4, "100% O 1s", "DFT's"]], "BEB_cross_section_Å²": {"8 eV": 0.156, "10 eV": 0.686, "12 eV": 1.31, "15 eV": 2.84, "20 eV": 5.37, "30 eV": 8.7, "50 eV": 11.5, "70 eV": 12.2, "100 eV": 12.0, "200 eV": 9.73, "500 eV": 5.85, "1000 eV": 3.58}, "its_peak": {"eV": 77, "Å²": 12.2}, "BEB_rate_coefficient_for_Maxwellian_electrons_m³_per_s": {"kT = 2 eV": 8.1e-16, "kT = 3 eV": 4.5e-15, "kT = 5 eV": 2.2e-14, "kT = 10 eV": 9.5e-14}, "agreement": "Its first level, at 7.34 eV, is 2% above ωB97M-V's vertical ionisation energy. Its peak is 16% above that on Hartree–Fock's levels, and its rate at kT = 3 eV is 28% above theirs."}, "in_ωB97M-V": {"dipole_moment_D": 3.04, "mean_polarisability_Å³": 12.5}, "atoms_in_ωB97X-D3(BJ)_Å": "Nb 0.000 0.000 0.000; O 1.199 0.393 -1.131; C 1.274 0.736 2.793; O 0.344 0.283 1.841; H 1.471 1.804 2.659; H 2.218 0.189 2.700; H 0.871 0.575 3.797", "run_times": ["ωB97X-D3(BJ) relaxations of a neutral species, with its vibrations, and its single points in four functionals and with spin–orbit coupling, and its ions at that structure, its Hartree–Fock orbitals and its dipole in small fields, in PySCF (7 atoms): 812 s on 4 vCPUs (AMD EPYC).", "ωB97X-D3(BJ) single points of a neutral and its cation, with the neutral's Hartree–Fock orbitals and G0W0 levels, in PySCF (7 atoms): 60 s on 4 vCPUs (AMD EPYC)."]}